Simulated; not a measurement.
{"formula": "Ag2VI3O11", "space_group": "Pbca", "property": "the band gap in LAK, TASK, mTASK or HLE17, semilocal stand-ins for a hybrid", "method": {"name": "a meta-GGA made for gaps, starting from the crystal as relaxed in r²SCAN+rVV10", "program": "VASP 6.6.1", "settings": {"functional": "HLE17"}, "run_in": "HLE17", "in_general": "Each meta-GGA is self-consistent on the ground state's structure and magnetic order, without spin–orbit coupling. Against measured gaps, our mean signed errors for s–p semiconductors and for insulators over 4.5 eV were: TASK +0.1 and −0.5 eV, mTASK +0.4 and +0.5, LAK −0.2 and −2.4, HLE17 −0.3 and −1.7, and r²SCAN −0.6 and −2.5. All were low for oxides with empty d shells, and TASK averaged −0.7 in oxides and fluorides. VASP gives the levels, and our own scripts find the band edges. Any check in GPAW calls Libxc through a wrapper of our own for LAK and HLE17, and makes some of its PAW files afresh.", "caveats": ["HLE17's authors scaled its exchange and correlation empirically, partly to match semiconductors' measured band gaps, and this crystal may have been among those used."]}, "values": {"band_gap_in_HLE17_in_eV": 0.87, "excess_of_the_least_direct_gap_over_the_band_gap_in_HLE17_in_eV": 0.02}, "structure": {"cell": {"a": 7.051, "b": 34.616, "c": 7.718}, "sites": [["Ag", "8c", 0.0482, 0.0821, 0.2363], ["Ag", "8c", 0.0458, 0.2387, 0.7816], ["V", "8c", 0.0406, 0.5819, 0.7823], ["I", "8c", 0.19, 0.6831, 0.0537], ["I", "8c", 0.1995, 0.6492, 0.5356], ["I", "8c", 0.2477, 0.0063, 0.0188], ["O", "8c", 0.0177, 0.121, 0.8743], ["O", "8c", 0.051, 0.6887, 0.4674], ["O", "8c", 0.0535, 0.5299, 0.8982], ["O", "8c", 0.0547, 0.038, 0.9518], ["O", "8c", 0.0704, 0.1865, 0.4116], ["O", "8c", 0.0814, 0.6066, 0.9556], ["O", "8c", 0.1834, 0.69, 0.8193], ["O", "8c", 0.2001, 0.6215, 0.3343], ["O", "8c", 0.2154, 0.5314, 0.2254], ["O", "8c", 0.2288, 0.7333, 0.1075], ["O", "8c", 0.2339, 0.0748, 0.6925]], "relaxed_in": "r²SCAN+rVV10", "starting_structure": "a measured one from the Crystallography Open Database"}, "notes_on_the_results": {"notes": ["Band gap in HLE17, by VASP, on the structure that r²SCAN+rVV10 gave: 0.87 eV, indirect, from Γ to a point near k = (0.21, 0.17, 0). At their nearest, the two edges' k-points lie 0.19 Å⁻¹ apart. The least direct gap is 0.89 eV, at a point near k = (0.13, 0, 0). Here k is in the reciprocal axes of the conventional cell.", "Band gap in r²SCAN+rVV10 itself, by our DFT code in the ground state: 0.96 eV, indirect, from Γ to a point near k = (0.21, 0, 0)."]}, "run_times": {"this_calculation": ["VASP, HLE17 ground state and band-edge search (136 atoms, 18 k-points): 7.5 h on 60 vCPUs (Intel Xeon)."]}}